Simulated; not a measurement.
{"series": "Ions by the loss of Cl from TaH₅₋ₙClₙ, in the gas", "what_changes": "the number of H ligands that Cl replaces, n", "about": "These values are gathered from the members' own records, and the series may have further members that aren't given here. A pair of members is compared in the methods that have both. The methods disagree on it if two put it in opposite orders, each by more than any stated margin, and it's otherwise too close to tell if one is within that margin. Signs are counted likewise. A percentage is null where the mean size is within the margin. Agreement between methods doesn't show that they're right.", "quantities": [{"quantity": "the threshold at 0 K of dissociative attachment, with the electron on what is lost, in eV", "methods_and_checks": ["A threshold is the least energy that an electron has to bring for the parts at rest, with no barrier or resonance calculated, and a negative one means that the step gives out energy. Single points in PySCF, in a triple-zeta basis with diffuse functions (quadruple zeta for CCSD(T)), on ωB97X-D3(BJ) structures, with a shared spin–orbit shift and, unless the value is vertical, zero-point energy. A member may never have been made. Each ion has the lowest form that any start reached. Other isomers weren't searched for, and may lie lower. Thresholds of attachment aren't checked against measurements."], "members": [{"member": "e⁻ + TaH2Cl3 → TaH2Cl2 + Cl⁻", "ωB97M-V": 0.49, "PBE0-D3(BJ)": 0.68, "r²SCAN-D4": 0.76, "B2GP-PLYP-D3(BJ)": 0.72, "CCSD(T)": 0.62}, {"member": "e⁻ + TaHCl4 → TaHCl3 + Cl⁻", "ωB97M-V": 0.29, "PBE0-D3(BJ)": 0.48, "r²SCAN-D4": 0.55, "B2GP-PLYP-D3(BJ)": 0.54, "CCSD(T)": 0.43}, {"member": "e⁻ + TaCl5 → TaCl4 + Cl⁻", "ωB97M-V": -0.07, "PBE0-D3(BJ)": 0.12, "r²SCAN-D4": 0.2, "B2GP-PLYP-D3(BJ)": 0.22, "CCSD(T)": 0.08}], "agreement": {"margin": 0.05, "all methods": {"on_each_member's_sign": {"agree": 2, "disagree": 1}, "on_each_pair's_order": {"agree": 3, "disagree": 0}}, "PBE0-D3(BJ) against ωB97M-V": {"on_each_member's_sign": {"agree": 2, "disagree": 1}, "on_each_pair's_order": {"agree": 3, "disagree": 0}, "mean_difference": 0.19, "mean_absolute_difference_as_percent_of_the_mean_size": 67.1, "mean_absolute_difference_in_changes_between_members_as_percent_of_their_mean_size": 0.0}, "r²SCAN-D4 against ωB97M-V": {"on_each_member's_sign": {"agree": 2, "disagree": 1}, "on_each_pair's_order": {"agree": 3, "disagree": 0}, "mean_difference": 0.267, "mean_absolute_difference_as_percent_of_the_mean_size": 94.1, "mean_absolute_difference_in_changes_between_members_as_percent_of_their_mean_size": 1.8}, "B2GP-PLYP-D3(BJ) against ωB97M-V": {"on_each_member's_sign": {"agree": 2, "disagree": 1}, "on_each_pair's_order": {"agree": 3, "disagree": 0}, "mean_difference": 0.257, "mean_absolute_difference_as_percent_of_the_mean_size": 90.6, "mean_absolute_difference_in_changes_between_members_as_percent_of_their_mean_size": 10.7}, "CCSD(T) against ωB97M-V": {"on_each_member's_sign": {"agree": 2, "disagree": 1}, "on_each_pair's_order": {"agree": 3, "disagree": 0}, "mean_difference": 0.14, "mean_absolute_difference_as_percent_of_the_mean_size": 49.4, "mean_absolute_difference_in_changes_between_members_as_percent_of_their_mean_size": 3.6}}}, {"quantity": "the threshold at 0 K of dissociative ionisation, in eV", "methods_and_checks": ["A threshold is the least energy that an electron has to bring for the parts at rest, with no barrier or resonance calculated, and a negative one means that the step gives out energy. Single points in PySCF, in a triple-zeta basis with diffuse functions (quadruple zeta for CCSD(T)), on ωB97X-D3(BJ) structures, with a shared spin–orbit shift and, unless the value is vertical, zero-point energy. A member may never have been made. Each ion has the lowest form that any start reached. Other isomers weren't searched for, and may lie lower. The check that follows covers only the members that are marked as within it. On 16 measured thresholds of dissociative ionisation (of halomethanes, three hydrides and three carbonyls), ωB97M-V is off by a mean of 0.25 eV (2.1%), which passes the limit of 3% that was set beforehand, as do its trends."], "members": [{"member": "e⁻ + TaH2Cl3 → TaH2Cl2⁺ + Cl + 2 e⁻", "ωB97M-V": 11.85, "PBE0-D3(BJ)": 11.9, "r²SCAN-D4": 11.98, "B2GP-PLYP-D3(BJ)": 11.88, "CCSD(T)": 11.86}, {"member": "e⁻ + TaHCl4 → TaHCl3⁺ + Cl + 2 e⁻", "ωB97M-V": 11.31, "PBE0-D3(BJ)": 11.35, "r²SCAN-D4": 11.39, "B2GP-PLYP-D3(BJ)": 11.31, "CCSD(T)": 11.29}, {"member": "e⁻ + TaCl5 → TaCl4⁺ + Cl + 2 e⁻", "ωB97M-V": 10.77, "PBE0-D3(BJ)": 10.77, "r²SCAN-D4": 10.79, "B2GP-PLYP-D3(BJ)": 10.75, "CCSD(T)": 10.74}], "agreement": {"margin": 0.05, "all methods": {"on_each_member's_sign": {"agree": 3, "disagree": 0}, "on_each_pair's_order": {"agree": 3, "disagree": 0}}, "PBE0-D3(BJ) against ωB97M-V": {"on_each_member's_sign": {"agree": 3, "disagree": 0}, "on_each_pair's_order": {"agree": 3, "disagree": 0}, "mean_difference": 0.03, "mean_absolute_difference_as_percent_of_the_mean_size": 0.3, "mean_absolute_difference_in_changes_between_members_as_percent_of_their_mean_size": 4.6}, "r²SCAN-D4 against ωB97M-V": {"on_each_member's_sign": {"agree": 3, "disagree": 0}, "on_each_pair's_order": {"agree": 3, "disagree": 0}, "mean_difference": 0.0767, "mean_absolute_difference_as_percent_of_the_mean_size": 0.7, "mean_absolute_difference_in_changes_between_members_as_percent_of_their_mean_size": 10.2}, "B2GP-PLYP-D3(BJ) against ωB97M-V": {"on_each_member's_sign": {"agree": 3, "disagree": 0}, "on_each_pair's_order": {"agree": 3, "disagree": 0}, "mean_difference": 0.00333, "mean_absolute_difference_as_percent_of_the_mean_size": 0.1, "mean_absolute_difference_in_changes_between_members_as_percent_of_their_mean_size": 4.6}, "CCSD(T) against ωB97M-V": {"on_each_member's_sign": {"agree": 3, "disagree": 0}, "on_each_pair's_order": {"agree": 3, "disagree": 0}, "mean_difference": -0.0133, "mean_absolute_difference_as_percent_of_the_mean_size": 0.2, "mean_absolute_difference_in_changes_between_members_as_percent_of_their_mean_size": 3.7}}}, {"quantity": "the threshold at 0 K of dissociative attachment, with the electron on what remains, in eV", "methods_and_checks": ["A threshold is the least energy that an electron has to bring for the parts at rest, with no barrier or resonance calculated, and a negative one means that the step gives out energy. Single points in PySCF, in a triple-zeta basis with diffuse functions (quadruple zeta for CCSD(T)), on ωB97X-D3(BJ) structures, with a shared spin–orbit shift and, unless the value is vertical, zero-point energy. A member may never have been made. Each ion has the lowest form that any start reached. Other isomers weren't searched for, and may lie lower. Thresholds of attachment aren't checked against measurements."], "members": [{"member": "e⁻ + TaH2Cl3 → TaH2Cl2⁻ + Cl", "ωB97M-V": 2.64, "PBE0-D3(BJ)": 2.81, "r²SCAN-D4": 2.97, "B2GP-PLYP-D3(BJ)": 2.94, "CCSD(T)": 2.78}, {"member": "e⁻ + TaHCl4 → TaHCl3⁻ + Cl", "ωB97M-V": 2.15, "PBE0-D3(BJ)": 2.36, "r²SCAN-D4": 2.55, "B2GP-PLYP-D3(BJ)": 2.48, "CCSD(T)": 2.3}, {"member": "e⁻ + TaCl5 → TaCl4⁻ + Cl", "note": "The singlet of TaCl4⁻ lies too close to its triplet to be sure of its spin.", "ωB97M-V": 1.59, "PBE0-D3(BJ)": 1.84, "r²SCAN-D4": 2.07, "B2GP-PLYP-D3(BJ)": 1.98, "CCSD(T)": 1.78}], "agreement": {"margin": 0.05, "all methods": {"on_each_member's_sign": {"agree": 3, "disagree": 0}, "on_each_pair's_order": {"agree": 3, "disagree": 0}}, "PBE0-D3(BJ) against ωB97M-V": {"on_each_member's_sign": {"agree": 3, "disagree": 0}, "on_each_pair's_order": {"agree": 3, "disagree": 0}, "mean_difference": 0.21, "mean_absolute_difference_as_percent_of_the_mean_size": 9.9, "mean_absolute_difference_in_changes_between_members_as_percent_of_their_mean_size": 7.6}, "r²SCAN-D4 against ωB97M-V": {"on_each_member's_sign": {"agree": 3, "disagree": 0}, "on_each_pair's_order": {"agree": 3, "disagree": 0}, "mean_difference": 0.403, "mean_absolute_difference_as_percent_of_the_mean_size": 19.0, "mean_absolute_difference_in_changes_between_members_as_percent_of_their_mean_size": 14.3}, "B2GP-PLYP-D3(BJ) against ωB97M-V": {"on_each_member's_sign": {"agree": 3, "disagree": 0}, "on_each_pair's_order": {"agree": 3, "disagree": 0}, "mean_difference": 0.34, "mean_absolute_difference_as_percent_of_the_mean_size": 16.0, "mean_absolute_difference_in_changes_between_members_as_percent_of_their_mean_size": 8.6}, "CCSD(T) against ωB97M-V": {"on_each_member's_sign": {"agree": 3, "disagree": 0}, "on_each_pair's_order": {"agree": 3, "disagree": 0}, "mean_difference": 0.16, "mean_absolute_difference_as_percent_of_the_mean_size": 7.5, "mean_absolute_difference_in_changes_between_members_as_percent_of_their_mean_size": 4.8}}}]}